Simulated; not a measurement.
{"formula": "HoTl3", "space_group": "Pm-3m", "property": "surface energy and work function", "of": {"face": "(1 1 0)", "terminations": ["HoTl, with 2 Tl at 1.67 Å beneath it as cut", "2 Tl, with HoTl at 1.66 Å beneath it as cut"]}, "method": {"name": "r²SCAN on a slab", "program": "our DFT code", "known_error": "In our r²SCAN tests, work functions were 0.2 eV too low on average and up to 0.7 (37 faces of 16 crystals), and five elements' mean surface energies within 21% of measurement; compounds' are untested."}, "notes": ["The surface stress is rough: in our test on one face of a metal, it went from 0.8 to 1.9 N/m with the mesh and the thickness.", "The cut breaks 19.1 Ho–Tl (3.33 Å) and 19.1 Tl–Tl (3.33 Å) bonds per nm², for the two new faces together.", "The slab's two sides differ, so its energy and stress are their means, and any pair of numbers is in the order of the terminations.", "The slab is bare and stoichiometric. A learned potential (PET-OMat) chose its cut and starting positions, from which r²SCAN relaxed it, with its middle held. A reconstruction may have been missed, and no other thickness was tried.", "The values leave out spin–orbit coupling.", "The remaining notes are on the crystal's structure and ground state.", "Ho is calculated as trivalent, with its 4f electrons held in the core, so their moment and levels are left out. Its PAW file is pslibrary's, regenerated with an added f projector that was set by agreement with VASP.", "The ground state's values with spin–orbit coupling are our DFT code's without it, plus the changes that VASP finds in r²SCAN, since our DFT code can't add it with our PAW files that hold 4f electrons in the core."], "caution": "The crystal's structure or ground state is in some doubt; see the notes after the results.", "values": {"mean_surface_energy_J_per_m2": 0.68, "work_function_eV": [3.51, 3.84], "mean_tensile_surface_stress_averaged_over_directions_N_per_m": 1.3, "outer_atoms_move_out_from_slab_middle_A": [{"Ho": -0.39, "Tl": 0.27}, {"Tl": 0.14}]}, "structure": {"cell": {"a": 4.709}, "sites": [["Ho", "1a", 0, 0, 0], ["Tl", "3c", 0, 0.5, 0.5]], "relaxed_in": "r²SCAN", "starting_structure": "a measured one from the Crystallography Open Database", "slab": {"atoms": 20, "thickness_A": 16.6, "surface_cell": {"a": 4.71, "b": 6.66, "gamma": 90.0}}}, "ground_state": {"method": "r²SCAN", "program": "our DFT code", "energy_above_hull_meV_per_atom": 0, "magnetic_order_without_4f_moments": "none"}, "notes_on_the_results": {"notes": ["Another cut of this face gives 0.67 J/m².", "The remaining notes are on the crystal's structure and ground state.", "Learned potentials relaxed some other structures of this formula and put them higher, and DFT didn't calculate them, so one may still be lower."]}, "run_times": {"this_property": ["The learned potential PET-OMat, first guess at the structure, which DFT may not use (4 atoms): 8 s on 4 vCPUs (AMD EPYC).", "The learned potential PET-OMat, screening and relaxations of candidate slabs, 3 runs (at most 112 atoms): from 23 s (1 face) to 54 s (9 faces) on 16 vCPUs, summing to 1.8 min.", "Our DFT code, r²SCAN relaxation in a fixed cell, 5 runs (cell with vacuum): from 17 s (12 atoms, 64 k-points, 5 steps) to 73 s (40 atoms, 24 k-points, 7 steps) on 16 vCPUs (Intel Xeon), summing to 3.6 min.", "Our DFT code, r²SCAN single point, 4 runs (cell with vacuum): from 41 s (24 atoms, 81 k-points) to 2.1 min (40 atoms, 54 k-points) on 16 vCPUs (Intel Xeon), summing to 6.0 min.", "Our DFT code, r²SCAN single point, 6 runs: from 24 s (4 atoms, 2,016 k-points) to 2.0 min (8 atoms, 1,080 k-points) on 4 vCPUs (Intel Xeon), summing to 7.1 min.", "Together these used 3.5 vCPU-hours.", "These runs were for 5 cuts of its faces together."]}}